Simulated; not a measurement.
{"formula": "ZnP2O6", "space_group": "C2/c", "property": "point defect", "of": {"defect": "Mg on Zn's site"}, "method": {"name": "r²SCAN supercell at one k-point, searched from several starting structures in PBEsol, corrected for its size, and set against HSE06's band edges", "program": "VASP 6.6.1, with our DFT code for the band edges and the permittivity, and pydefect 0.10.1 for the correction"}, "notes": ["Charges from +2 to −2 were calculated, in a supercell of 72 atoms whose images lie 9.8 Å apart. There, at one mean-value k-point, away from Γ, VASP relaxed 15 defect structures with PBEsol, and then, with r²SCAN, the best at each charge that the defect held. A relaxation stops, often at its first step in the second functional, once it is predicted to gain under 4 meV more in the first or 8 meV in the second, and that gain is counted. One that runs out of steps may have up to 50 meV left. The size correction (after Kumagai and Oba) uses a static permittivity of 5.6 to 7.5 by axis.", "O₂ is taken as no richer than at 1000 K and 1 bar, and all else is at 0 K.", "An electron that might trap itself beside it wasn't sought. Only the nearest neighbours are listed, so longer bonds may be left out. HSE06 often makes so wide a gap too narrow, by a few tenths of an eV or, in the widest, by over 2 eV, so levels may lie further from one edge or both than is given, and one just inside the true gap may be missed. The edges' error also passes into the formation energies of charged states, and of those with a shallow or localised carrier.", "The remaining notes are on the crystal's structure and ground state.", "The gap in r²SCAN is typically 20 to 30% too narrow, by our tests."], "caution": "Some of these results are doubtful; see the notes after them.", "values": {"host_band_gap_eV": 7.08, "stable_charges": [0], "transition_levels": [], "formation_energy_with_fermi_level_at_valence_band_top_eV": {"0": -0.13}, "formation_energy_with_fermi_level_in_mid_gap_eV": -0.13, "growth_for_these_energies": {"favours_the_defect": "most", "chemical_potentials_from_elements_at_0_K_eV": {"Mg": -4.29, "Zn": -0.93}, "in_equilibrium_with": ["solid MgP₂O₆ from the Materials Project"]}}, "structure": {"cell": {"a": 9.752, "b": 8.874, "c": 4.982, "beta": 108.44}, "sites": [["Zn", "4e", 0, 0.117, 0.25], ["P", "8f", 0.2132, 0.4101, 0.241], ["O", "8f", 0.125, 0.0734, 0.6578], ["O", "8f", 0.148, 0.494, 0.4584], ["O", "8f", 0.1495, 0.2571, 0.191]], "relaxed_in": "r²SCAN", "starting_structure": "a measured one from the Crystallography Open Database"}, "ground_state": {"method": "r²SCAN", "program": "our DFT code", "energy_above_hull_meV_per_atom": 0, "magnetic_order": "none"}, "notes_on_the_results": {"notes": ["Its formation energy is below zero at every Fermi level, so either the crystal takes up this defect in bulk, or a competing phase that would limit it isn't listed.", "Aligned by the mean electrostatic potential, HSE06's valence-band top lies 0.98 eV below r²SCAN's, and its conduction-band bottom 0.42 eV above r²SCAN's, whose gap is 5.68 eV with the supercell's settings. Unless it is said below, a deep level stays put while those edges move, so its depth changes by that edge's shift.", "At a charge of 0, it has 6 O at 2.02 to 2.15 Å, where Zn had 6 O at 2.01 to 2.22 Å. At a charge of +1 the defect has the localised hole. 80% of its orbital is on one O, with 6% on another O nearby. The first O's bond to P, of 1.47 Å, lengthens by 0.11 Å, and its bond to Mg, of 2.02 Å, lengthens by 0.22 Å.", "The following capture's numbers are only for information, and aren't settled, since the energy of one of its two charges isn't. At a charge of +1 the defect can capture an electron from the conduction-band bottom, which frees 6.31 eV. The atoms then move, by 2.1 amu^½ Å in mass-weighted distance, and give 1.48 eV to phonons, so the emission peaks at 4.82 eV. Of that relaxation, 0.40 eV is the correction for the cell's size, mostly for the ions' polarisation beyond it. The motion and its forces are only those within the cell. By the forces that set off that motion, the phonons' mean energy is 94 meV, and so the Huang–Rhys factor is 16. That makes the band 0.88 eV wide at half its height in the cold, and 0.90 eV at 300 K. The two states' parabolas cross 3.9 eV up, which is the classical barrier to capture without light. Any error in HSE06's gap passes into these energies.", "A hole traps itself beside it by 0.77 eV, and in the perfect crystal by 0.80 eV, so the defect hardly binds it, and the energy and levels at a charge of +1 aren't counted.", "These numbers aren't settled, and are only for information. With the Fermi level at the valence-band top, the formation energy came out at −0.90 eV at a charge of +1. A localised carrier's energy is from an orbital of the distorted cell without it, and moves with its band edge from r²SCAN to HSE06. Counted from the valence-band top, the runs put the level (+1/0) at 0.77 eV."], "on_the_method": {"known_error": "This sort of defect wasn't checked systematically, but donors' levels deeper than 0.1 eV were 0.4 eV from measured ones on average, and anion vacancies' 0.6 eV; formation energies were 0.5 eV off for Schottky and Frenkel pairs, nearly all in halides, and a like calculation of neutral oxygen vacancies was 0.8 eV off."}}, "run_times": {"this_property": ["Our DFT code, r²SCAN single point (18 atoms, 48 k-points): 9 s on 4 vCPUs (AMD EPYC).", "Our DFT code, HSE06 single point with band energies (18 atoms, 30 k-points, bands at 3 k-points): 57 s on 16 vCPUs (AMD EPYC).", "Our DFT code, r²SCAN single point with band energies (18 atoms, 90 k-points, bands at 4 k-points): 16 s on 4 vCPUs (AMD EPYC).", "Our DFT code, r²SCAN DFPT Γ-point phonons, permittivity and Born charges with their ground state (18 atoms, 48 k-points, further k-points of its own for the field's response): 29 s on 16 vCPUs (AMD EPYC).", "pydefect, finite-size charge corrections, 18 runs: 2 to 4 s each on 4 vCPUs (AMD EPYC), summing to 42 s.", "Its runs, timed or not, include those on the perfect crystal, and any on an element, but not those behind its hull of competing phases."]}}